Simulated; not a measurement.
{"formula": "Fe8N", "space_group": "I4/mmm", "property": "surface energy and work function", "of": {"face": "(0 0 1)", "terminations": ["Fe, with 2 Fe at 0.30 Å beneath it as cut", "Fe4N, with Fe at 1.24 Å beneath it as cut"]}, "method": {"name": "r²SCAN on a slab", "program": "dft", "known_error": "In our r²SCAN tests on four faces of Fe and Ni, work functions were 0.25 to 1.0 eV too low, and Fe's mean surface energy matched measurement; other magnets' are untested."}, "notes": ["The slab was started in the crystal's magnetic order, and no other was tried at the face.", "The surface stress is rough: in our test on one face of a metal, it went from 0.8 to 1.9 N/m with the mesh and the thickness.", "The moments are sizes, for each element's outermost atoms, however deep those lie. Each is within a sphere whose radius is about 0.4 of its atom's shortest bond, so a change in that bond at the face changes the value by that alone.", "The cut breaks 52.0 Fe–Fe (2.44 to 2.68 Å) and 3.1 Fe–N (1.84 Å) bonds per nm², for the two new faces together.", "The slab's two sides differ, so its energy and stress are their means, and any pair of numbers is in the order of the terminations.", "The slab is bare and stoichiometric. A learned potential (PET-OMat) chose its cut and starting positions, from which r²SCAN relaxed it, with its middle held. A reconstruction may have been missed, and no other thickness was tried.", "The remaining notes are on the crystal's structure and ground state.", "r²SCAN can give a metal moments that are too large, or that the real one lacks, and can choose the wrong order."], "structure": {"cell": {"a": 5.72, "c": 6.173}, "sites": [["Fe", "4d", 0, 0.5, 0.25], ["Fe", "4e", 0, 0, 0.2985], ["Fe", "8h", 0.2409, 0.2409, 0], ["N", "2a", 0, 0, 0]], "relaxed_in": "r²SCAN", "starting_structure": "a calculated one from the Materials Project", "slab": {"atoms": 36, "thickness_A": 12.3, "surface_cell": {"a": 5.72, "b": 5.72, "gamma": 90.0}}}, "values": {"mean_surface_energy_J_per_m2": 2.4, "work_function_eV": [3.92, 4.1], "mean_tensile_surface_stress_averaged_over_directions_N_per_m": 2.6, "outer_atoms_move_out_from_slab_middle_A": [{"Fe": 0.08}, {"Fe": -0.12, "N": 0.29}], "moment_within_spheres_of_topmost_atoms_μB": [{"Fe": 2.96}, {"Fe": 2.94}], "their_moment_within_spheres_in_the_crystal_μB": [{"Fe": 2.41}, {"Fe": 2.56}]}, "ground_state": {"method": "r²SCAN", "program": "dft", "energy_above_hull_meV_per_atom": 0, "magnetic_order": "ferromagnetic"}, "notes_on_the_results": {"notes": ["Another cut of this face gives 2.38 J/m², as the mean of its two sides.", "Another cut of this face gives 2.43 J/m²."]}, "run_times": {"this_property": ["The learned potential PET-OMat, first guess at the structure, which DFT may not use (9 atoms): 12 s on 4 vCPUs (AMD EPYC).", "The learned potential PET-OMat, screening and relaxations of candidate slabs, 3 runs (at most 96 atoms): from 38 s (1 face) to 3.0 min (12 faces) on 16 vCPUs, summing to 4.4 min.", "r²SCAN relaxation in a fixed cell, 6 runs (spin-polarised, cell with vacuum): from 62 s (36 atoms, 49 k-points, 5 steps) to 3.8 min (72 atoms, 25 k-points, 6 steps) on 16 vCPUs (AMD EPYC), summing to 14 min.", "r²SCAN single point, 11 runs (spin-polarised): from 42 s (9 atoms, 2,100 k-points) to 5.6 min (72 atoms, 49 k-points, cell with vacuum) on 16 vCPUs (AMD EPYC), summing to 25 min.", "Together these used 12 vCPU-hours.", "These runs were for 6 cuts of its faces together."]}}